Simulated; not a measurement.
{"formula": "La2AuZn4Al3", "space_group": "P-4m2", "property": "orbital make-up of the electronic states", "method": {"name": "r²SCAN, with Löwdin's projections of the states", "program": "our DFT code", "known_error": "In our tests on 61 crystals, our DFT code and VASP agreed within 0.05 eV on a centre and 1 point on a share nine times in ten, but another choice of orbitals often changes a share by 10 to 60% of itself, and typically moves a centre by 0.1 eV, or by 0.3 for an early metal's d and 0.7 for a metal's p."}, "notes": ["Our DFT code projects the states on free atoms' orbitals, made orthogonal by Löwdin's method, and our own script averages over energy, so counts and shares are approximate.", "A shell's centre is the mean energy of the middle 80% of its filled states, over all its element's atoms, and its marks are the means around their 10% and 90% points. Its count includes its share of the bonds, so a formally empty shell has one too.", "In our tests against measurement (in arXiv:1505.05245 and arXiv:2007.11150), r²SCAN put the d states of Zn and Cd 1.6 to 3.2 eV too high.", "Energies are from the Fermi level, and states are counted down to −12 eV, or −17 for La 5d, Zn 3d and Al 3p. A shell may have gaps between its marks, so its centre is a mean and needn't be a level. Weight in a distant band can pull a mark far out, and the centre too.", "Densities of states are of both spins, and are converged to about 5%, except beside narrow peaks and in dips. Those at the Fermi level are averaged over about 0.1 eV, so beside a steep edge they take in its tail.", "The rest of the states lies in shells that aren't named, such as most elements' outer s, or in no orbital, as between the atoms. Most metals' empty p shells aren't projected on, so their neighbours' counts and shares take in part of that weight.", "The d shell of La is wide enough to take in part of the neighbours' states, so its weight in the filled states and at the Fermi level can be too high.", "The f shell of La is empty in the free atom, so its count is mixed in from other states, and its weight in the filled states and at the Fermi level depends much on the projection.", "These states are calculated without spin–orbit coupling, which would split Au 5d."], "values": {"filled_shells": {"La 5d": {"electrons_per_atom": 2.5, "centre_eV": -2.02, "lower_mark_eV": -6.2, "upper_mark_eV": -0.2}, "La 4f": {"electrons_per_atom": 0.1, "centre_eV": -1.54, "lower_mark_eV": -5.0, "upper_mark_eV": -0.2}, "Au 5d": {"electrons_per_atom": 9.6, "centre_eV": -4.75, "lower_mark_eV": -6.3, "upper_mark_eV": -3.5}, "Zn 3d": {"electrons_per_atom": 9.9, "centre_eV": -7.42, "lower_mark_eV": -7.7, "upper_mark_eV": -7.1}, "Al 3p": {"electrons_per_atom": 2.8, "centre_eV": -2.42, "lower_mark_eV": -6.6, "upper_mark_eV": -0.5}}, "states_at_the_fermi_level_per_eV_per_atom": 0.37, "mean_states_per_eV_per_atom_in_ranges_from_the_fermi_level": {"−1.5 to 0 eV": 0.55, "−0.3 to 0 eV": 0.52, "0 to 0.3 eV": 0.37, "0 to 1.5 eV": 0.3}, "shares_at_the_fermi_level_percent": {"La 5d": 42, "Al 3p": 27, "La 4f": 4, "Au 5d": 2, "Zn 3d": 1, "the rest": 24}, "states_at_the_fermi_level_per_eV_per_atom_of_its_element": {"La 5d": 0.77, "La 4f": 0.073, "Au 5d": 0.087, "Zn 3d": 0.011, "Al 3p": 0.34}}, "structure": {"cell": {"a": 4.342, "c": 10.658}, "sites": [["La", "2g", 0, 0.5, 0.2536], ["Au", "1a", 0, 0, 0], ["Zn", "1c", 0.5, 0.5, 0.5], ["Zn", "1d", 0, 0, 0.5], ["Zn", "2g", 0, 0.5, 0.8643], ["Al", "1b", 0.5, 0.5, 0], ["Al", "2g", 0, 0.5, 0.6292]], "relaxed_in": "r²SCAN", "starting_structure": "a calculated one from the Alexandria database"}, "ground_state": {"method": "r²SCAN", "program": "our DFT code", "energy_above_hull_meV_per_atom": 63, "magnetic_order": "none"}, "notes_on_the_results": {"notes": ["Within 1.5 eV of the Fermi level the density of states, per eV and atom and averaged over about 0.1 eV, is highest (0.63) at −0.30 eV. It stays above half of that from −2.28 to +0.58 eV, which reaches beyond those 1.5 eV. Within 1.5 eV of the Fermi level it is lowest (0.17) at +1.30 eV."]}, "run_times": {"this_property": ["Our DFT code, r²SCAN single point with density of states (10 atoms, 256 k-points, 1,575-point k-mesh for the density of states): 22 s on 16 vCPUs (AMD EPYC)."]}}